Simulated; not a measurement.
{"formula": "KMg2Cd2As3", "space_group": "R-3m", "property": "Bader charges", "method": {"name": "r²SCAN+rVV10, with Bader's analysis of the density", "program": "our DFT code", "known_error": "In our tests on over 100 crystals, our DFT code's and VASP's mean charges of an element differed by 0.01 e in the median, and by about 0.3 e at most, in perchlorates, where our DFT code's match a calculation with all the electrons."}, "notes": ["Sites are numbered by element in the order of the structure's list, and are given only where an element's atoms differ by 0.05 e or more.", "A Bader charge is not an oxidation state: in a salt it's usually smaller, and in an alloy it also counts how the atoms share the space.", "Our own script averages the atoms' charges, and gives any maximum of the density on a bond between two like atoms of a non-metal or metalloid to those atoms."], "caution": "The crystal's structure or ground state is in some doubt; see the notes after the results.", "values": {"mean_charges_e": {"K": 0.78, "Mg": 1.6, "Cd": 0.39, "As": -1.59}, "charges_of_unlike_sites_e": {"As1": -2.25, "As2": -1.26}, "mean_basin_volumes_Å3": {"K": 21.3, "Mg": 7.3, "Cd": 24.0, "As": 39.3}}, "structure": {"cell": {"a": 4.43, "c": 35.609}, "sites": [["K", "3a", 0, 0, 0], ["Mg", "6c", 0, 0, 0.1984], ["Cd", "6c", 0, 0, 0.4116], ["As", "3b", 0, 0, 0.5], ["As", "6c", 0, 0, 0.2711]], "relaxed_in": "r²SCAN+rVV10", "starting_structure": "a calculated one, made by putting other elements into a structure from the Materials Project or the Crystallography Open Database and relaxing it with the learned potential PET-OMat"}, "ground_state": {"method": "r²SCAN+rVV10", "program": "our DFT code", "energy_above_hull_meV_per_atom": 0, "magnetic_order": "none"}, "notes_on_the_results": {"notes": ["The remaining notes are on the crystal's structure and ground state.", "At its size, the gap in r²SCAN+rVV10 is typically 20 to 40% too narrow, by our tests, and can be under half the real one."]}, "run_times": {"this_property": ["Our DFT code, r²SCAN+rVV10 single point with Bader charges (8 atoms, 242 k-points): 25 s on 4 vCPUs (Intel Xeon)."]}}